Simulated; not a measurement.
{"formula": "ScMg2Ge", "space_group": "P4/mmm", "property": "Bader charges", "method": {"name": "r²SCAN, with Bader's analysis of the density", "program": "our DFT code", "known_error": "In our tests on over 100 crystals, our DFT code's and VASP's mean charges of an element differed by 0.01 e in the median, and by about 0.3 e at most, in perchlorates, where our DFT code's match a calculation with all the electrons."}, "notes": ["A Bader charge is not an oxidation state: in a salt it's usually smaller, and in an alloy it also counts how the atoms share the space.", "Our own script averages the atoms' charges, and gives any maximum of the density on a bond between two like atoms of a non-metal or metalloid to those atoms.", "Electrons between the atoms, as in an electride, count as an atom's unless the density has a maximum there."], "caution": "Some of these results are doubtful; see the notes after them.", "values": {"mean_charges_e": {"Sc": 1.23, "Mg": null, "Ge": -2.73}, "mean_basin_volumes_Å3": {"Sc": 13.8, "Mg": 10.1, "Ge": 38.7}, "electrons_outside_the_atoms_per_formula_unit": null}, "structure": {"cell": {"a": 4.171, "c": 4.452}, "sites": [["Sc", "1a", 0, 0, 0], ["Mg", "2e", 0, 0.5, 0.5], ["Ge", "1c", 0.5, 0.5, 0]], "relaxed_in": "r²SCAN", "starting_structure": "a calculated one from the Alexandria database"}, "ground_state": {"method": "r²SCAN", "program": "our DFT code", "energy_above_hull_meV_per_atom": 102, "magnetic_order": "none"}, "notes_on_the_results": {"notes": ["The density has maxima away from the nuclei, whose 0.59 electrons per formula unit belong to no atom.", "Some are so faint that a small change of the density could remove them. Mg has +1.05 e with them and about +0.75 without, so its charge is not settled.", "The basins leave out 6% of the cell, where the density is under 0.001 electrons per bohr³ or belongs to no atom."]}, "run_times": {"this_property": ["Our DFT code, r²SCAN single point with Bader charges (4 atoms, 2,560 k-points): 13 s on 4 vCPUs (AMD EPYC)."]}}